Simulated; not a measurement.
{"formula": "HfZrTiPd4P4", "space_group": "Pm", "property": "plasma frequency and Fermi velocity", "method": {"name": "r²SCAN", "program": "The DFT code and BoltzTraP2 26.3.1", "known_error": "In our tests on 28 metals, its plasma frequencies missed the measured ones by 13% in the median and were mostly too high, most of all in the magnets Fe and FeSn, at 1.7 and 2.6 times the measured."}, "notes": ["BoltzTraP2 interpolated the bands from 819 irreducible k-points. The sums over the Fermi surface are at 300 K, without spin–orbit coupling. The plasma frequency is Drude's, unscreened. All electrons are taken to have one mean free path λ, which isn't calculated. Correlations that make electrons heavier are left out."], "caution": "Some of these results are doubtful; see the notes after them.", "values": {"plasma_frequency_eV": 0.91, "rms_fermi_velocity_1e5_m_per_s": 2.15, "resistivity_times_mean_free_path_1e-16_ohm_m2": 141, "lowest_plasma_frequency_eV": 0.68, "highest_plasma_frequency_eV": 1.06, "resistivity_times_mean_free_path_along_best_axis_1e-16_ohm_m2": 107, "resistivity_times_mean_free_path_along_worst_axis_1e-16_ohm_m2": 254}, "structure": {"cell": {"a": 6.38, "b": 3.756, "c": 7.437, "beta": 91.11}, "sites": [["Hf", "1a", 0, 0, 0], ["Zr", "1b", 0.0753, 0.5, 0.372], ["Ti", "1b", 0.575, 0.5, 0.5129], ["Pd", "1a", 0.3958, 0, 0.2465], ["Pd", "1a", 0.8929, 0, 0.6287], ["Pd", "1b", 0.1896, 0.5, 0.7491], ["Pd", "1b", 0.6817, 0.5, 0.1138], ["P", "1a", 0.3118, 0, 0.5639], ["P", "1a", 0.7799, 0, 0.3158], ["P", "1b", 0.2835, 0.5, 0.0623], ["P", "1b", 0.7652, 0.5, 0.803]], "relaxed_in": "r²SCAN", "starting_structure": "a calculated one from the Open Quantum Materials Database"}, "ground_state": {"method": "r²SCAN", "program": "dft", "energy_above_hull_meV_per_atom": 21, "magnetic_order": "none"}, "notes_on_the_results": {"notes": ["The plasma frequency is 1.06 eV at 22° from [101], 0.94 along b and 0.68 at 13° from [10−1], with a root mean square of 0.91. On their own k-mesh, these sums have 0.11 states per eV and atom at the Fermi level.", "The resistivity times λ is 107 × 10⁻¹⁶ Ω m² along b, 125 at 24° from [101] and 254 at 16° from [10−1], with a harmonic mean of 141.", "In this method it has few carriers, whose number rests on a slight overlap of the bands, so these figures are only rough."]}, "run_times": {"this_property": ["r²SCAN single point with band energies, 5 runs (11 atoms, 252 k-points): from 15 s (bands at 124 k-points) to 42 s (bands at 819 k-points) on 16 vCPUs (AMD EPYC), summing to 2.7 min.", "BoltzTraP2, band interpolation and Boltzmann transport, 3 runs (11 atoms, 4 bands): from 3 s (124 irreducible k-points) to 5 s (819 irreducible k-points) on 4 vCPUs (AMD EPYC), summing to 11 s.", "Together these used 43 vCPU-minutes."]}}